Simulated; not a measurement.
{"formula": "SrCaAu2P2", "space_group": "P-3m1", "property": "electric field gradients and quadrupole couplings", "method": {"name": "r²SCAN", "program": "dft", "known_error": "These runs use's own PAW data, which differ from the ground state's."}, "notes": ["The gradients are for atoms at rest. Vzz is the tensor's principal value of largest size. A coupling is the size of eQVzz/h, for the isotope's tabulated quadrupole moment Q (Stone, IAEA, INDC(NDS)-0833, 2021).", "Spin–orbit coupling is left out, which can move the gradients at and beside Au. In our tests it moved some heavy elements' by next to nothing, and Bi's in Bi₂Se₃ by over half."], "caution": "Some of these results are doubtful; see the notes after them.", "values": {"sites": {"Sr": {"Vzz_1e21_V_per_m2": -1.07, "asymmetry": 0.0, "isotope": "87Sr", "quadrupole_coupling_size_MHz": 7.86, "highest_NQR_line_MHz": 1.31}, "Ca": {"Vzz_1e21_V_per_m2": -0.06, "asymmetry": 0.0, "isotope": "43Ca", "quadrupole_coupling_size_MHz": 0.063, "highest_NQR_line_MHz": 0.014}, "Au": {"Vzz_1e21_V_per_m2": 53.7, "asymmetry": 0.0, "Vzz_axis": "along c", "isotope": "197Au", "quadrupole_coupling_size_MHz": 711, "highest_NQR_line_MHz": 355}, "P": {"Vzz_1e21_V_per_m2": -6.18, "asymmetry": 0.0}}}, "structure": {"cell": {"a": 4.303, "c": 8.201}, "sites": [["Sr", "1a", 0, 0, 0], ["Ca", "1b", 0, 0, 0.5], ["Au", "2d", "1/3", "2/3", 0.265], ["P", "2d", "1/3", "2/3", 0.7414]], "relaxed_in": "r²SCAN", "starting_structure": "a calculated one from the Open Quantum Materials Database"}, "ground_state": {"method": "r²SCAN", "program": "dft", "energy_above_hull_meV_per_atom": 0, "magnetic_order": "none"}, "notes_on_the_results": {"notes": ["By Löwdin's projections in the DFT code, Au's d orbitals hold 9.62 electrons, and dxy + dx²−y² − (dxz + dyz)/2 − dz² is −0.06, with z along the axis of Vzz. These counts move charge from anions to cations, so they compare only between sites with like neighbours, and to about 0.03 electron. A positive imbalance makes Vzz more positive, but uneven p orbitals, which aren't counted, often outweigh it.", "The gradient at Au is less sure than the known error says. Those of linear gold(I) were 11 to 38% too small, and those of square-planar gold(III) up to 1.9 mm/s off, most of all where the measured one is near zero.", "At Sr, Ca and P, a coarser mesh of k-points may change the gradient by up to a quarter, or by 0.04 × 10²¹ V/m² where it is small."]}, "run_times": {"this_property": ["r²SCAN single point with electric field gradients (6 atoms, 3,630 k-points): 63 s on 4 vCPUs (Intel Xeon).", "r²SCAN single point with electric field gradients on a coarser k-mesh as a check (6 atoms, 1,800 k-points): 46 s on 4 vCPUs (Intel Xeon).", "r²SCAN single point (6 atoms, 882 k-points): 20 s on 4 vCPUs (AMD EPYC).", "Together these used 8.6 vCPU-minutes."]}}